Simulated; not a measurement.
{"material": "amorphous SiO₂/largely crystalline HfO₂ with an oxide layer of 75% Ag and 25% Mo", "family": "dipole layers between amorphous silica and largely crystalline hafnia", "design": {"dopant": "Mo", "codopant": "Ag", "share": 75}, "added_cations_1e14_per_cm2": {"Ag": 5.44, "Mo": 1.81}, "method": "Learned potentials made this structure. NEP89 quenched the two films, and PET-MAD relaxed them, and then, with every mass set to 25 u, melted the middle of the stack at 5000 K, held it at 3200 K for 4.5 ps, cooled it to 1400 K in 9 ps and then to 100 K, and relaxed it. r²SCAN at 500 eV (PAW, Γ point, dipole correction) then relaxed it for up to 12 steps, towards 0.12 eV/Å. Atoms tagged 0 stayed where the potentials put them, and those tagged 2 moved as one body. The undoped stacks' and crystalline oxides' values were calculated beforehand in the DFT code, with the same PAW files. A threshold shift is the vacuum step of a blank, which is the same stack with a layer of HfO₂, less this stack's.", "check_against_measurements": "This method missed its check: for six elements, differences between mean shifts were 0.32 V off, where 0.25 was allowed and predicting no change gives 0.44. That supports a large change's direction, and not its size. The other quantities are unchecked. No measured shift was compared for Ag. No measured shift was compared for Mo.", "limits": "There is no silicon channel, gate metal or fixed charge, and the layer was put at the interface by hand. The potentials have no explicit long-range electrostatics. PET-MAD's energies favour large dipoles more than r²SCAN's do, so it probably exaggerates differences between layers. The slab's free faces can set its gap. The melt's height is fixed by an assumed volume for each oxide, which the added thickness mostly repeats.", "note": "This is one small glass. Its step scatters from glass to glass by 0.6 to 1.2 V, depending on the layer, so only the mean of many is a prediction. A state's shares are as the DFT code divides it among the atoms, and another division would give other shares.", "zero_of_the_shifts": "The blank only adds HfO₂ to HfO₂, which should shift nothing, yet its vacuum step lies 0.26 ± 0.05 V from that of the stack with no layer, for an unknown cause. So the zero of these shifts is unsure by about that much, and those from the blank were mostly more negative than the measured ones.", "threshold_shift_of_all_cells_V": {"mean": -0.892, "standard_error": 0.084, "cells": 124, "mean_from_the_stack_with_no_layer": -0.617}, "r2SCAN": {"vacuum_step_hafnia_less_silica_eV": -1.603, "slab_gap_eV": 2.732, "highest_filled_state_shares": {"O": 0.36, "Si": 0.0, "Hf": 0.02, "Ag": 0.61, "Mo": 0.01}, "lowest_empty_state_shares": {"O": 0.36, "Si": 0.01, "Hf": 0.03, "Ag": 0.21, "Mo": 0.39}, "threshold_shift_V": 0.251, "largest_force_left_eV_per_angstrom": 0.113, "dopants": {"Ag": {"effective_coordination_number": 3.4, "oxygen_bond_angstrom": 2.329, "share_of_its_oxygens_on_Si": 0.21, "share_of_its_oxygens_on_Hf": 0.64}, "Mo": {"effective_coordination_number": 3.93, "oxygen_bond_angstrom": 1.784, "share_of_its_oxygens_on_Si": 0.0, "share_of_its_oxygens_on_Hf": 0.56}}, "Si_O_Si_bridges": 46, "oxygens_on_one_Si": 4, "O_O_bonds": 0}, "structure_from_the_learned_potentials": {"cell_angstrom": [10.5, 10.5, 29.0], "elements": "O O O O Si O O Si O Si O Si O O O O O Si Si O O Si Si Si O Si O O O Si O O O Si Si O O O Si O Si O O Si O Si O O Si O O O O O Si O O O O O O Si O Si Si O O O Si O O Si O O Hf O O O O O Hf O Hf Hf O O O Hf Hf O Hf Hf O O Hf Hf O O O O O O O O O Hf O O Hf Hf O O O O O O O Hf O O O Hf Hf Hf O Hf Hf O O O Hf O O O Hf O O O Hf O Hf O Hf O O O O O Ag Ag O Ag O Ag O O Mo Ag Ag Mo O", "tags": "11101010110011101010101001111111010100000111000000000001100111001111000111221212221211212222211111112212122121221211212111211122221221122111212211111111111111111", "positions_angstrom": [[3.97, 4.843, 11.936], [7.731, 8.441, 9.555], [9.79, 2.603, 12.009], [5.884, 2.443, 5.55], [0.679, 1.849, 11.622], [0.564, 1.267, 5.465], [7.33, 1.725, 12.235], [8.22, 1.629, 8.35], [8.492, 5.988, 9.535], [4.337, 4.999, 10.396], [4.979, 0.571, 7.315], [3.121, 4.092, 7.733], [6.516, 9.698, 11.611], [0.566, 9.446, 9.779], [0.866, 8.084, 12.001], [8.508, 2.124, 5.31], [9.057, 9.225, 11.64], [9.2, 8.319, 5.927], [1.397, 8.223, 9.067], [8.0, 7.351, 5.321], [5.719, 1.091, 9.75], [5.835, 0.018, 8.568], [7.629, 8.609, 11.16], [1.862, 1.843, 8.827], [3.276, 1.653, 5.681], [4.365, 7.73, 9.135], [8.4, 2.115, 9.868], [3.248, 4.871, 9.16], [9.642, 6.135, 11.854], [0.571, 6.628, 11.289], [7.81, 4.273, 11.441], [0.655, 6.896, 9.672], [7.012, 6.582, 7.598], [8.245, 5.812, 11.14], [3.934, 6.487, 6.22], [2.919, 8.248, 9.654], [9.583, 1.3, 7.547], [5.411, 6.386, 5.525], [4.66, 1.943, 6.5], [0.157, 7.94, 5.278], [6.974, 6.236, 5.997], [0.632, 0.278, 12.066], [3.217, 1.828, 9.754], [8.305, 2.705, 11.372], [1.915, 0.639, 7.735], [9.534, 1.0, 5.943], [1.792, 3.168, 7.865], [2.84, 7.321, 5.36], [8.152, 7.243, 8.558], [7.395, 0.229, 8.162], [2.162, 9.77, 5.474], [4.149, 7.168, 7.661], [7.429, 4.682, 5.678], [3.195, 5.057, 6.445], [1.643, 8.293, 5.857], [4.766, 1.431, 11.961], [4.96, 6.514, 10.069], [9.048, 9.944, 5.676], [7.467, 2.858, 7.592], [7.324, 7.079, 11.692], [5.215, 3.593, 10.22], [6.158, 0.604, 12.395], [4.41, 3.12, 7.589], [1.981, 0.748, 6.09], [4.657, 2.085, 10.425], [0.739, 1.88, 9.982], [5.304, 9.056, 8.996], [1.893, 2.554, 12.425], [7.337, 3.072, 5.984], [9.196, 7.953, 7.53], [1.437, 8.235, 7.454], [0.155, 9.409, 11.368], [3.064, 6.496, 13.921], [3.905, 4.042, 14.69], [2.245, 0.62, 23.294], [0.493, 7.018, 23.718], [6.063, 6.44, 18.918], [2.248, 9.866, 21.71], [7.531, 3.688, 19.997], [5.746, 9.874, 21.707], [9.244, 0.621, 23.292], [5.746, 7.347, 21.907], [0.416, 4.315, 16.421], [5.745, 0.624, 23.291], [6.075, 3.702, 17.825], [9.133, 3.856, 17.798], [5.745, 2.097, 21.901], [9.254, 10.194, 19.528], [7.496, 8.46, 22.19], [7.496, 4.578, 23.663], [5.745, 5.873, 23.295], [0.497, 3.206, 22.192], [3.996, 4.577, 23.667], [8.891, 6.491, 19.004], [0.299, 7.42, 18.394], [2.326, 4.416, 13.073], [0.782, 5.804, 19.493], [3.705, 5.713, 19.311], [1.058, 4.515, 14.626], [9.291, 8.828, 18.044], [0.495, 4.576, 23.664], [9.246, 7.342, 21.898], [0.42, 8.763, 20.108], [7.498, 7.02, 23.717], [7.513, 8.904, 19.962], [7.496, 3.21, 22.19], [2.245, 7.339, 21.904], [1.929, 3.885, 17.598], [3.994, 8.458, 22.194], [9.456, 4.687, 19.609], [7.496, 9.828, 23.665], [0.494, 9.826, 23.661], [9.14, 1.045, 17.912], [2.245, 2.089, 21.903], [7.536, 0.943, 19.895], [4.065, 8.613, 20.096], [3.993, 7.019, 23.722], [5.546, 4.6, 19.537], [9.246, 2.092, 21.903], [7.601, 7.353, 16.246], [3.995, 3.333, 20.054], [2.217, 4.302, 19.529], [3.995, 3.21, 22.192], [4.193, 7.425, 18.404], [3.869, 0.54, 19.323], [5.749, 10.276, 19.503], [2.245, 5.87, 23.296], [5.745, 4.625, 21.709], [3.995, 1.769, 23.718], [3.997, 9.828, 23.667], [7.624, 2.308, 18.362], [7.494, 1.771, 23.716], [9.243, 9.87, 21.707], [0.042, 9.988, 15.825], [7.488, 7.723, 18.189], [9.246, 4.619, 21.706], [0.495, 1.767, 23.722], [0.19, 6.304, 16.749], [2.331, 9.835, 19.599], [5.676, 8.849, 18.013], [9.245, 5.872, 23.29], [6.134, 1.03, 17.85], [0.496, 8.456, 22.189], [2.248, 4.618, 21.711], [10.388, 2.324, 15.969], [5.866, 0.07, 13.896], [5.886, 6.202, 14.344], [4.132, 6.508, 16.58], [7.014, 5.219, 16.468], [9.643, 7.95, 15.372], [2.258, 8.263, 18.222], [6.639, 8.574, 14.698], [1.512, 5.436, 11.663], [3.943, 2.2, 17.456], [2.198, 1.03, 16.52], [0.804, 0.362, 18.722], [0.462, 0.848, 16.798], [5.894, 0.668, 15.855], [3.704, 1.703, 14.259], [4.298, 5.8, 14.913], [0.467, 3.333, 20.093]]}, "structure_after_r2SCAN": {"cell_angstrom": [10.5, 10.5, 29.0], "elements": "O O O O Si O O Si O Si O Si O O O O O Si Si O O Si Si Si O Si O O O Si O O O Si Si O O O Si O Si O O Si O Si O O Si O O O O O Si O O O O O O Si O Si Si O O O Si O O Si O O Hf O O O O O Hf O Hf Hf O O O Hf Hf O Hf Hf O O Hf Hf O O O O O O O O O Hf O O Hf Hf O O O O O O O Hf O O O Hf Hf Hf O Hf Hf O O O Hf O O O Hf O O O Hf O Hf O Hf O O O O O Ag Ag O Ag O Ag O O Mo Ag Ag Mo O", "tags": "11101010110011101010101001111111010100000111000000000001100111001111000111221212221211212222211111112212122121221211212111211122221221122111212211111111111111111", "positions_angstrom": [[4.168, 4.809, 11.893], [7.718, 8.445, 9.541], [9.791, 2.645, 12.01], [5.884, 2.443, 5.55], [0.698, 1.937, 11.623], [0.564, 1.267, 5.465], [7.332, 1.768, 12.208], [8.22, 1.629, 8.35], [8.538, 6.009, 9.535], [4.429, 4.997, 10.333], [4.979, 0.571, 7.315], [3.121, 4.092, 7.733], [6.534, 9.717, 11.596], [0.65, 9.525, 9.777], [0.803, 8.17, 12.047], [8.508, 2.124, 5.31], [9.078, 9.383, 11.555], [9.2, 8.319, 5.927], [1.427, 8.266, 9.065], [8.0, 7.351, 5.321], [5.723, 1.07, 9.764], [5.835, 0.018, 8.568], [7.682, 8.662, 11.138], [1.862, 1.843, 8.827], [3.276, 1.653, 5.681], [4.386, 7.733, 9.127], [8.415, 2.126, 9.862], [3.278, 4.873, 9.156], [9.8, 6.002, 11.818], [0.662, 6.698, 11.307], [7.835, 4.312, 11.433], [0.643, 6.983, 9.693], [7.012, 6.582, 7.598], [8.354, 5.827, 11.144], [3.934, 6.487, 6.22], [2.944, 8.246, 9.661], [9.583, 1.3, 7.547], [5.411, 6.386, 5.525], [4.66, 1.943, 6.5], [0.157, 7.94, 5.278], [6.974, 6.236, 5.997], [0.691, 0.363, 12.071], [3.222, 1.83, 9.745], [8.314, 2.743, 11.354], [1.915, 0.639, 7.735], [9.534, 1.0, 5.943], [1.792, 3.168, 7.865], [2.84, 7.321, 5.36], [8.152, 7.243, 8.558], [7.395, 0.229, 8.162], [2.162, 9.77, 5.474], [4.149, 7.168, 7.661], [7.429, 4.682, 5.678], [3.195, 5.057, 6.445], [1.643, 8.293, 5.857], [4.766, 1.476, 11.939], [5.024, 6.521, 10.034], [9.048, 9.944, 5.676], [7.467, 2.858, 7.592], [7.513, 7.134, 11.721], [5.272, 3.578, 10.116], [6.167, 0.644, 12.344], [4.41, 3.12, 7.589], [1.981, 0.748, 6.09], [4.669, 2.101, 10.391], [0.746, 1.935, 9.984], [5.313, 9.057, 8.981], [1.894, 2.708, 12.397], [7.337, 3.072, 5.984], [9.196, 7.953, 7.53], [1.437, 8.235, 7.454], [0.187, 9.511, 11.348], [3.534, 6.893, 13.631], [3.999, 4.384, 14.645], [2.735, 1.195, 23.033], [0.983, 7.594, 23.457], [6.548, 6.944, 18.595], [2.739, 10.442, 21.449], [8.02, 4.237, 19.75], [6.236, 10.449, 21.445], [9.734, 1.196, 23.031], [6.236, 7.922, 21.646], [0.788, 4.862, 16.252], [6.235, 1.199, 23.03], [6.516, 4.164, 17.611], [9.593, 4.408, 17.549], [6.235, 2.672, 21.64], [9.729, 10.71, 19.262], [7.987, 9.036, 21.929], [7.986, 5.154, 23.402], [6.235, 6.448, 23.034], [0.987, 3.782, 21.931], [4.487, 5.153, 23.406], [9.379, 7.041, 18.784], [0.791, 7.968, 18.144], [2.512, 4.534, 13.008], [1.262, 6.354, 19.245], [4.196, 6.266, 19.068], [1.218, 5.054, 14.398], [9.771, 9.355, 17.768], [0.986, 5.152, 23.402], [9.736, 7.917, 21.636], [0.901, 9.331, 19.847], [7.989, 7.596, 23.456], [7.997, 9.436, 19.688], [7.986, 3.786, 21.928], [2.736, 7.914, 21.643], [2.375, 4.439, 17.347], [4.484, 9.034, 21.933], [9.932, 5.243, 19.371], [7.986, 10.404, 23.404], [0.984, 10.401, 23.4], [9.634, 1.579, 17.678], [2.736, 2.665, 21.641], [8.016, 1.48, 19.668], [4.569, 9.162, 19.821], [4.484, 7.594, 23.461], [6.026, 5.136, 19.28], [9.737, 2.668, 21.641], [8.135, 7.756, 15.984], [4.468, 3.888, 19.802], [2.702, 4.863, 19.267], [4.485, 3.785, 21.931], [4.677, 7.943, 18.106], [4.36, 1.081, 19.026], [6.229, 10.788, 19.234], [2.735, 6.445, 23.034], [6.235, 5.2, 21.447], [4.485, 2.345, 23.457], [4.487, 10.403, 23.406], [8.096, 2.816, 18.134], [7.985, 2.346, 23.454], [9.733, 10.445, 21.446], [0.432, 10.508, 15.559], [7.984, 8.227, 17.894], [9.737, 5.194, 21.445], [0.986, 2.343, 23.46], [0.668, 6.872, 16.512], [2.834, 10.378, 19.326], [6.17, 9.355, 17.725], [9.735, 6.448, 23.028], [6.663, 1.51, 17.598], [0.987, 9.031, 21.928], [2.738, 5.194, 21.45], [10.875, 2.839, 15.738], [5.879, 0.152, 13.852], [6.258, 6.255, 14.207], [4.51, 6.991, 16.321], [7.492, 5.577, 16.106], [10.138, 8.4, 14.954], [2.745, 8.798, 17.97], [6.983, 8.898, 14.612], [1.814, 5.691, 11.624], [4.383, 2.786, 17.123], [2.675, 1.459, 16.179], [1.315, 0.894, 18.424], [0.919, 1.344, 16.523], [6.161, 0.992, 15.699], [3.727, 1.673, 14.165], [4.598, 6.107, 14.715], [0.953, 3.892, 19.838]]}, "run_times": ["melt and quench of 2 cells with the learned potential PET-MAD, 64 runs (161 atoms): 1,907 to 6,423 s each on 4 vCPUs (AMD EPYC, Intel Xeon).", "r²SCAN relaxation, 124 runs (161 atoms): 119 to 1,151 s each on 16 vCPUs (AMD EPYC, Intel Xeon).", "HSE06 single point, 4 runs (161 atoms): 482 to 932 s each on 16 vCPUs (AMD EPYC, Intel Xeon)."]}